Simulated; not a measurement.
{"formula": "BaAcSbTe", "space_group": "R3m", "property": "relaxed structure and formation energy", "method": {"name": "r²SCAN+rVV10", "program": "dft", "known_error": "On compounds with a large volume per atom in our tests, it missed measured formation enthalpies by 0.06 eV per atom and volumes by 1.7% on average."}, "notes": ["A learned potential took the relaxation's first steps, and DFT finished it. No distortion of lower symmetry was looked for, except any that an order of spins or orbitals brings, so the crystal may be unstable against one.", "The values with spin–orbit coupling rest on a further run, with no atom moved. All the others leave it out.", "The hull is built from a list of measured and predicted phases of these elements, in the same method. Most of those were relaxed by a learned potential and then loosely by DFT, which in a few left the potential's cell as it was.", "The formation energy is relative to bcc Ba, fcc Ac, rhombohedral Sb and trigonal Te.", "Our list of phases has no other structure of this formula, so none was compared.", "Actinium has no stable isotope, so this crystal is radioactive.", "Without spin–orbit coupling, a narrow gap in r²SCAN+rVV10 of a compound of Sb, Te, Hg or Tl can be too wide as well as too narrow.", "With spin–orbit coupling a gap in r²SCAN+rVV10 is usually too narrow, so it needn't be nearer the real one than the gap without."], "values": {"formation_energy_eV_per_atom": -1.748, "energy_above_hull_meV_per_atom": 59, "cohesive_energy_eV_per_atom": 4.59, "band_gap_eV": 0.81, "gap_is_direct": false, "least_direct_gap_eV": 1.07, "density_g_per_cm3": 6.2, "volume_Å3_per_atom": 41.11, "magnetic_order": "none", "formation_energy_with_spin_orbit_eV_per_atom": -1.745, "band_gap_with_spin_orbit_eV": 0.6, "least_direct_gap_with_spin_orbit_eV": 0.9, "dimensions_of_bonding": 3, "is_polar": true, "nearest_neighbours_Å": {"Ac–Sb": 3.32, "Ac–Te": 3.45, "Ba–Sb": 3.49}, "neighbours": {"Ba": "3 Sb at 3.49 Å and 3 Te at 3.55 Å", "Ac": "3 Sb at 3.32 Å and 3 Te at 3.45 Å", "Sb": "3 Ac at 3.32 Å and 3 Ba at 3.49 Å", "Te": "3 Ac at 3.45 Å and 3 Ba at 3.55 Å [TeAc₃Ba₃ octahedron]"}, "lowest_mixture_of_other_formulas": [{"formula": "AcSb", "space_group": "Fm-3m", "share_of_atoms": 0.5, "formation_energy_eV_per_atom": -1.499, "structure_is_by_analogy": true}, {"formula": "BaTe", "space_group": "Fm-3m", "share_of_atoms": 0.5, "formation_energy_eV_per_atom": -2.114, "structure_is_from": "the Materials Project"}], "energy_above_that_mixture_meV_per_atom": 59}, "structure": {"cell": {"a": 4.861, "c": 24.104}, "sites": [["Ba", "3a", 0, 0, 0], ["Ac", "3a", 0, 0, 0.4931], ["Sb", "3a", 0, 0, 0.7527], ["Te", "3a", 0, 0, 0.2429]], "relaxed_in": "r²SCAN+rVV10", "before_relaxation": {"source": "a calculated one from the Alexandria database", "space_group": "R3m", "cell": {"a": 4.888, "c": 24.279}, "sites": [["Ba", "3a", 0, 0, 0], ["Ac", "3a", 0, 0, 0.4931], ["Sb", "3a", 0, 0, 0.7531], ["Te", "3a", 0, 0, 0.2421]]}}, "notes_on_the_results": {"notes": ["Through its 3 Te, Ba shares edges with 3 Ac, and corners with 6 Ba (Ba–Te–Ba 86°) and 3 Ac. Through its 3 Te, Ac shares edges with 3 Ba, and corners with 3 Ba and 6 Ac (Ac–Te–Ac 90°). That count leaves out Sb.", "No moments survive from a start with parallel spins.", "The band gap is indirect, from Γ to the zone-boundary point k = (0, 0.5, 1). The least direct gap lies at the zone-boundary point k = (0, 0.5, 1). Here k is in the reciprocal axes of the conventional cell."]}, "run_times": {"relaxation_and_ground_state": ["The learned potential PET-MAD, first guess at the structure, which DFT may not use (4 atoms): 19 s on 4 vCPUs (AMD EPYC).", "r²SCAN+rVV10 single point, 3 runs (4 atoms): from 19 s (75 k-points) to 52 s (64 k-points, spin-polarised) on 4 vCPUs (Intel Xeon), summing to 99 s.", "r²SCAN+rVV10 relaxation, 2 runs (4 atoms): 2.2 min (108 k-points, 9 steps) and 2.4 min (256 k-points, 6 steps) on 4 vCPUs (Intel Xeon).", "r²SCAN+rVV10 single point with band energies, 2 runs (4 atoms, 196 k-points): 29 s (bands at 8 k-points) and 44 s (bands at 98 k-points) on 4 vCPUs (Intel Xeon).", "r²SCAN+rVV10+SOC single point with band energies (4 atoms, 75 k-points, bands at 10 k-points): 54 s on 4 vCPUs (Intel Xeon).", "r²SCAN+rVV10+SOC single point with band energies (4 atoms, 75 k-points, with a search for the band edges over many further k-points): 73 s on 16 vCPUs (Intel Xeon).", "Together these used 54 vCPU-minutes."]}}